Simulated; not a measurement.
{"reaction": "PH2(OtBu) → PH2(OH) + Me2C=CH2", "what": "Loss of an alkene from OtBu in (tert-butoxy)phosphine, in the gas", "ligands": {"OtBu": "tert-butoxo", "OH": "hydroxo"}, "about": "Each species is calculated as one uncharged molecule in vacuum, in its lowest form found, whatever its form in a real solid, liquid or vapour. Molecules are chosen to fill series, and some have never been made.", "series": ["Loss of an alkene from OtBu in MH2(OtBu), in the gas", "Loss of an alkene from X in PH2X, in the gas"], "method": {"program": "The DFT code, in Gaussian basis sets, with all electrons and scalar relativity (X2C).", "structures": "Shapes, conformers and spins were searched with the learned potential OrbMol-v2. The lowest few of each spin were then relaxed in PBE0-D3(BJ), which also gave the harmonic vibrations. That used x2c-TZVPPall on C and H, and the energies' basis on other atoms.", "energies": "Single points on those structures, each with a search for lower electronic states, in x2c-TZVPPall (quadruple zeta from K on) with added diffuse functions, and with no counterpoise correction. Open shells are unrestricted, and so is a singlet where that lowers it. Each species has the spin that is lowest in ωB97M-V, which is the main method. ωB97M(2) is a double hybrid.", "CCSD(T)": "On restricted Hartree–Fock orbitals, in x2c-TZVPPall, plus MP2's change on going to x2c-QZVPPall with added diffuse functions. Hf to Hg instead have cc-pwCVTZ-PP and cc-pwCVQZ-PP, with core potentials. The valence is correlated, with any shells just under it, and the rest is frozen. It isn't extrapolated to a complete basis.", "thermal_terms": "An ideal gas at 1 bar, of rigid rotors with PBE0-D3(BJ)'s unscaled harmonic vibrations. The entropy of modes under about 100 cm⁻¹ is damped by Grimme's formula. Only one conformer counts, so entropies and free energies of floppy molecules are rough. All the methods share these terms, and the spin–orbit shift.", "charges_and_bond_orders": "Intrinsic charges and spin populations come from the DFT code's own form of intrinsic atomic orbitals, and bond orders are Wiberg–Mayer indices in similar orbitals.", "spin_orbit_coupling": "Only degenerate radicals' first-order lowering is counted, from their PBE0 orbitals, or for a free atom from the DFT code's built-in PBE atom."}, "check_against_measurements": "This kind of step is unchecked, as the check had no such case. On 16 measured enthalpies of reductive elimination (of H2, CH4, SiH4 or a halogen, mostly from groups 13 and 14), ωB97M-V is off by a mean of 11 kJ/mol (3.7%), and passes the marks that were set beforehand.", "check_of_the_search": "Of 139 random reactions that were searched again, with 2.5 times the effort and other random starts, 0 of 263 species and 2 of 32 saddles came out over 4 kJ/mol lower. The largest fall in a barrier was 41 kJ/mol (13%). The reaction enthalpies moved by a mean of 0.1 kJ/mol (0.04%). That leaves out 1 whose repeat hadn't ended.", "products_less_reactants": {"enthalpy_at_298_K_kJ_per_mol": {"ωB97M-V": 67.8, "PBE0-D3(BJ)": 71.9, "r²SCAN-D4": 69.2, "ωB97M(2)": 70.5, "CCSD(T)": 66.1}, "agreement": "The 5 values agree on its sign. They span 6 kJ/mol, or 9% of ωB97M-V's.", "its_parts_kJ_per_mol": {"ωB97M-V electronic energy": 75.9, "spin–orbit shift": 0.0, "PBE0-D3(BJ) zero-point energy": -11.6, "heating to 298 K": 3.5}, "PBE0-D3(BJ)_entropy_at_298_K_J_per_mol_K": 177, "ωB97M-V_Gibbs_energy_at_1_bar_kJ_per_mol": {"298 K": 15, "500 K": -21, "700 K": -57}, "D3(BJ)_dispersion's_part_of_PBE0's_value_kJ_per_mol": 13.5}, "barrier": {"path": "One step, in the reactant's spin, in which a hydrogen moves from the alkyl group's second carbon to the ligand's donor atom, whose bond to that group breaks. No other mechanism was searched, and one may be faster.", "search": "It's the lowest found in 24 tries with the learned potential OrbMol-v2, refined in PBE0-D3(BJ). Only the potential's own saddle, which lies close by, was followed downhill to both sides.", "check_against_measurements": "This kind of step is unchecked, as the check had no such case. A check on 9 measured activation energies (of β-hydride elimination from alkyls of B, Al and Ga, and of the decay of SiH4, Si2H6 and GeH4) missed its marks, as only 5 gave a saddle in PBE0. With ωB97M-V added for such saddles, 9 of the same cases give one, and ωB97M-V is off by a mean of 10 kJ/mol (6.3%), and most on Si2H6, whose saddle lies under its products. Its changes between like molecules are 83% off, and too few are clear for a verdict.", "from_the_separate_reactants_to_the_saddle_without_tunnelling": {"enthalpy_at_298_K_kJ_per_mol": {"ωB97M-V": 224.4, "PBE0-D3(BJ)": 209.2, "r²SCAN-D4": 188.6, "ωB97M(2)": 227.8, "CCSD(T)": 231.6}, "agreement": "The 5 values agree on its sign. They span 43 kJ/mol, or 19% of ωB97M-V's.", "its_parts_kJ_per_mol": {"ωB97M-V electronic energy": 244.4, "spin–orbit shift": 0.0, "PBE0-D3(BJ) zero-point energy": -22.0, "heating to 298 K": 2.0}, "PBE0-D3(BJ)_entropy_at_298_K_J_per_mol_K": 25, "ωB97M-V_Gibbs_energy_at_1_bar_kJ_per_mol": {"298 K": 217, "500 K": 212, "700 K": 208}, "D3(BJ)_dispersion's_part_of_PBE0's_value_kJ_per_mol": 1.8}, "saddle_in_PBE0-D3(BJ)": {"imaginary_wavenumber_cm⁻¹": 1275, "breaking": [{"bond": "C–H", "length_Å": 1.26, "order": 0.5}, {"bond": "O–C", "length_Å": 2.226, "order": 0.25}], "forming": [{"bond": "O–H", "length_Å": 1.391, "order": 0.28}], "moving_hydrogen's_intrinsic_charge_e": 0.33, "centre's_intrinsic_charge_e": 0.49, "atoms_Å": "P 0.000 0.000 0.000; H -0.050 -1.328 -0.544; H 1.298 -0.240 0.578; C 1.688 0.769 -3.760; C 1.952 1.666 -2.612; C 3.088 1.342 -1.722; C 1.248 2.875 -2.466; O 0.349 0.880 -1.281; H 2.410 1.013 -4.550; H 1.824 -0.277 -3.492; H 0.687 0.919 -4.159; H 3.099 0.284 -1.459; H 3.073 1.942 -0.814; H 4.018 1.561 -2.262; H 1.697 3.648 -1.851; H 0.654 3.219 -3.307; H 0.502 2.193 -1.713"}}, "rates": {"method": "Transition-state theory for this one path, with no tunnelling or recrossing. It's capped where the step or its reverse would outrun the collisions of hard spheres 5 Å across. It's the forward rate alone, in the high-pressure limit, so a small molecule at a reactor's pressure can be far slower, and a surface far faster. The rates aren't checked against measurements, and an error of 10 kJ/mol changes one 8-fold at 300 °C. The methods share their entropies, whose error can be tenfold too, and isn't in the spread.", "200 °C": {"log10_of_the_rate_per_s": {"ωB97M-V": -10.5, "PBE0-D3(BJ)": -8.9, "r²SCAN-D4": -6.6, "ωB97M(2)": -10.9, "CCSD(T)": -11.3}, "spread_across_methods_in_powers_of_ten": 4.7, "in_ωB97M-V": {"set_by": "the saddle", "ΔH_kJ_per_mol": 225, "log10_of_the_prefactor_of_exp(−ΔH/RT)_per_s": 14.3}}, "300 °C": {"log10_of_the_rate_per_s": {"ωB97M-V": -6.1, "PBE0-D3(BJ)": -4.8, "r²SCAN-D4": -2.9, "ωB97M(2)": -6.4, "CCSD(T)": -6.8}, "spread_across_methods_in_powers_of_ten": 3.9, "in_ωB97M-V": {"set_by": "the saddle", "ΔH_kJ_per_mol": 225, "log10_of_the_prefactor_of_exp(−ΔH/RT)_per_s": 14.4}}, "400 °C": {"log10_of_the_rate_per_s": {"ωB97M-V": -3.0, "PBE0-D3(BJ)": -1.9, "r²SCAN-D4": -0.3, "ωB97M(2)": -3.3, "CCSD(T)": -3.6}, "spread_across_methods_in_powers_of_ten": 3.3, "in_ωB97M-V": {"set_by": "the saddle", "ΔH_kJ_per_mol": 225, "log10_of_the_prefactor_of_exp(−ΔH/RT)_per_s": 14.4}}}, "species": [{"species": "PH2(OtBu)", "name": "(tert-butoxy)phosphine", "formula": "C4H11OP", "spin": "singlet", "starts_relaxed": {"by the learned potential": 32, "by DFT, until clearly higher": 3}, "in_PBE0-D3(BJ)": {"bonds_to_the_centre": [{"ligand": "H", "count": 2, "distances_Å": {"P–H": 1.43}, "bond_order": 0.94, "relaxed_force_constant_N_per_m": 307, "ligand's_intrinsic_charge_e": -0.06}, {"ligand": "OtBu", "count": 1, "distances_Å": {"P–O": 1.629}, "bond_order": 0.88, "relaxed_force_constant_N_per_m": 439, "ligand's_intrinsic_charge_e": -0.38}], "angles_degrees": {"H–P–H": [91], "H–P–O": [102]}, "centre's_charge_e": {"intrinsic": 0.49, "Bader": 1.83}, "dipole_moment_D": 2.17, "highest_filled_level_eV": -7.16, "orbital_gap_eV": 6.87, "zero_point_energy_kJ_per_mol": 377.8, "entropy_at_298_K_J_per_mol_K": 364, "strongest_harmonic_infrared_bands_[cm⁻¹,km/mol]": [[975, 143], [989, 134], [1210, 79], [2325, 80], [2333, 104]], "atoms_Å": "P 0.000 0.000 0.000; H 1.222 0.105 0.735; H -0.337 1.355 0.305; C 1.422 0.773 -3.586; C 1.510 0.999 -2.088; C 2.878 0.602 -1.565; C 1.187 2.442 -1.745; O 0.508 0.105 -1.544; H 2.162 1.382 -4.109; H 1.605 -0.276 -3.819; H 0.430 1.039 -3.951; H 3.086 -0.443 -1.801; H 2.946 0.736 -0.484; H 3.650 1.221 -2.026; H 1.887 3.105 -2.256; H 0.176 2.697 -2.066; H 1.272 2.631 -0.674"}}, {"species": "PH2(OH)", "name": "hydroxyphosphine", "formula": "H3OP", "spin": "singlet", "starts_relaxed": {"by the learned potential": 24, "by DFT, until clearly higher": 4}, "in_PBE0-D3(BJ)": {"bonds_to_the_centre": [{"ligand": "H", "count": 2, "distances_Å": {"P–H": 1.422}, "bond_order": 0.96, "relaxed_force_constant_N_per_m": 318, "ligand's_intrinsic_charge_e": -0.02}, {"ligand": "OH", "count": 1, "distances_Å": {"P–O": 1.657}, "bond_order": 0.85, "relaxed_force_constant_N_per_m": 416, "ligand's_intrinsic_charge_e": -0.4}], "angles_degrees": {"H–P–H": [92], "H–P–O": [98]}, "centre's_charge_e": {"intrinsic": 0.45, "Bader": 1.8}, "dipole_moment_D": 0.69, "highest_filled_level_eV": -7.36, "orbital_gap_eV": 6.64, "zero_point_energy_kJ_per_mol": 82.9, "entropy_at_298_K_J_per_mol_K": 251, "strongest_harmonic_infrared_bands_[cm⁻¹,km/mol]": [[267, 88], [814, 121], [1134, 58], [2373, 166], [3912, 120]], "atoms_Å": "P 0.000 0.000 0.000; H 0.657 -1.185 0.434; H 1.167 0.786 0.209; O -0.795 0.366 1.407; H -1.708 0.579 1.210"}}, {"species": "Me2C=CH2", "name": "isobutene", "formula": "C4H8", "smiles": "C=C(C)C", "spin": "singlet"}], "run_times": ["search over shapes, conformers and spins, with the learned potential OrbMol-v2, 3 runs (5 to 17 atoms): 13 to 50 s each on 4 vCPUs (AMD EPYC, Intel Xeon).", "PBE0-D3(BJ) relaxations and vibrations, in the DFT code (17 atoms): 86 s on 8 vCPUs (AMD EPYC).", "single points in four functionals, with PBE0's charges and bond orders, in the DFT code, 2 runs (17 atoms): 70 to 75 s each on 8 vCPUs (AMD EPYC).", "PBE0-D3(BJ) relaxations and vibrations, in the DFT code, 2 runs (5 to 12 atoms): 16 s each on 4 vCPUs (AMD EPYC).", "single points in four functionals, with PBE0's charges and bond orders, in the DFT code, 2 runs (5 to 12 atoms): 21 to 53 s each on 4 vCPUs (AMD EPYC).", "CCSD(T) in a triple-zeta basis, and MP2 in a quadruple-zeta one, in the DFT code, 2 runs (17 atoms): 75 to 85 s each on 16 vCPUs (AMD EPYC, Intel Xeon).", "CCSD(T) in a triple-zeta basis, and MP2 in a quadruple-zeta one, in the DFT code (5 atoms): 4 s on 4 vCPUs (AMD EPYC).", "CCSD(T) in a triple-zeta basis, and MP2 in a quadruple-zeta one, in the DFT code (12 atoms): 16 s on 8 vCPUs (AMD EPYC).", "search for the saddle point, with the learned potential OrbMol-v2 (17 atoms): 229 s on 4 vCPUs (AMD EPYC).", "PBE0-D3(BJ) saddle search and vibrations, in the DFT code (17 atoms): 80 s on 8 vCPUs (AMD EPYC)."]}